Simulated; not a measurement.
{"formula": "ZrPdAu2", "space_group": "Pmmn", "property": "electric field gradients and quadrupole couplings", "method": {"name": "r²SCAN", "program": "our DFT code", "known_error": "These runs use's own PAW data, which differ from the ground state's."}, "notes": ["The gradients are for atoms at rest. Vzz is the tensor's principal value of largest size. A coupling is the size of eQVzz/h, for the isotope's tabulated quadrupole moment Q (Stone, IAEA, INDC(NDS)-0833, 2021).", "Spin–orbit coupling is left out, which can move the gradients at and beside Au. In our tests it moved some heavy elements' by next to nothing, and Bi's in Bi₂Se₃ by over half."], "caution": "Some of these results are doubtful; see the notes after them.", "values": {"sites": {"Zr": {"Vzz_1e21_V_per_m2": 3.02, "asymmetry": 0.85, "isotope": "91Zr", "quadrupole_coupling_size_MHz": 12.9, "highest_NQR_line_MHz": 3.49}, "Pd": {"Vzz_1e21_V_per_m2": 7.42, "asymmetry": 0.87, "isotope": "105Pd", "quadrupole_coupling_size_MHz": 118, "highest_NQR_line_MHz": 32.0}, "Au": {"Vzz_1e21_V_per_m2": 3.71, "asymmetry": 0.98, "isotope": "197Au", "quadrupole_coupling_size_MHz": 49.0, "highest_NQR_line_MHz": 28.2}}}, "structure": {"origin_choice": 2, "cell": {"a": 4.838, "b": 5.743, "c": 5.036}, "sites": [["Zr", "2a", 0.25, 0.25, 0.1484], ["Pd", "2b", 0.25, 0.75, 0.1525], ["Au", "4e", 0.25, 0.5037, 0.6592]], "relaxed_in": "r²SCAN", "starting_structure": "a calculated one from the Open Quantum Materials Database"}, "ground_state": {"method": "r²SCAN", "program": "our DFT code", "energy_above_hull_meV_per_atom": 0, "magnetic_order": "none"}, "notes_on_the_results": {"notes": ["By Löwdin's projections in our DFT code, Au's d orbitals hold 9.60 electrons, and dxy + dx²−y² − (dxz + dyz)/2 − dz² is −0.01, with z along the axis of Vzz. These counts move charge from anions to cations, so they compare only between sites with like neighbours, and to about 0.03 electron. A positive imbalance makes Vzz more positive, but uneven p orbitals, which aren't counted, often outweigh it.", "The gradient at Pd is what is left of large parts that cancel. In our repeats of gradients over 0.3 × 10²¹ V/m² that passed our other checks, our DFT code's and VASP's sizes differed by over a quarter at 3 of 36 sites of Pd.", "The gradient at Au is less sure than the known error says. Those of linear gold(I) were 11 to 38% too small, and those of square-planar gold(III) up to 1.9 mm/s off, most of all where the measured one is near zero.", "At Zr and Pd, a coarser mesh of k-points may change the gradient by up to a quarter, or by 0.04 × 10²¹ V/m² where it is small.", "Where the asymmetry is near 1, Vzz's sign and axis say little."]}, "run_times": {"this_property": ["Our DFT code, r²SCAN single point with electric field gradients (8 atoms, 2,860 k-points): 60 s on 4 vCPUs (Intel Xeon).", "Our DFT code, r²SCAN single point with electric field gradients on a coarser k-mesh as a check (8 atoms, 1,296 k-points): 90 s on 4 vCPUs (Intel Xeon).", "Our DFT code, r²SCAN single point (8 atoms, 588 k-points): 31 s on 4 vCPUs (AMD EPYC).", "Together these used 12 vCPU-minutes."]}}